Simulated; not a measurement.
{"formula": "Ba6PdN", "space_group": "C2/m", "property": "magnetic ground state among collinear orders", "method": {"name": "r²SCAN+rVV10", "program": "dft", "known_error": "On metals with no moment on V to Ni or in an f shell in our tests, it told rightly whether a magnet has a net moment or is an antiferromagnet in 4 of 7, gave moments to 7 of 18 that have no magnetic order, and made weak magnets' moments several times too large. Its competing phases and elements may have used any of our builds. Put on one zero, their energies agreed within 0.13 meV per atom in nine of ten, but about one magnetic run in fifty ended in another state."}, "notes": ["The moments are spins alone, and a site's is that within a sphere whose radius is about 0.4 of its atom's shortest bond.", "The polarisation is averaged over about 0.1 eV.", "r²SCAN+rVV10 can give a metal moments that are too large, or that the real one lacks, and can choose the wrong order."], "caution": "Some of these results are doubtful; see the notes after them.", "values": {"magnetic_order": "ferromagnetic", "kind_of_order_is_decided_in_this_method": false, "net_moment_μB_per_formula_unit": 0.57, "magnetisation_T": 0.018, "site_moments_μB": {"N": 0.05}, "spin_polarisation_at_fermi_level_percent": 17, "list_of_orders": [{"order": "parallel spins", "energy_meV_per_magnetic_atom": 0}, {"order": "no moments", "energy_meV_per_magnetic_atom": 134}]}, "structure": {"cell": {"a": 7.7, "b": 13.415, "c": 7.391, "beta": 109.06}, "sites": [["Ba", "4i", 0.2561, 0, 0.7091], ["Ba", "8j", 0.2085, 0.356, 0.7424], ["Pd", "2a", 0, 0, 0], ["N", "2d", 0, 0.5, 0.5]], "relaxed_in": "r²SCAN+rVV10", "starting_structure": "a calculated one from the Alexandria database"}, "ground_state": {"method": "r²SCAN+rVV10", "program": "dft", "energy_above_hull_meV_per_atom": 50}, "notes_on_the_results": {"notes": ["By their coarse meshes of k-points, the list's energies can be several meV off.", "The magnetic order is undecided, since no order with opposed spins was tried. The values are for parallel spins.", "This is the lowest state found from two collinear starts. The list's distances and energies, per N, are from rougher runs with fewer k-points, on the structure relaxed from parallel spins. With the two compared states relaxed and with the full k-points, the best other state lies 118 meV per N higher. Most of the moment lies outside the spheres of the atoms that count as magnetic, so these energies aren't couplings between those atoms' spins."]}}